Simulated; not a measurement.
{"formula": "Ac2TiVO6", "space_group": "P2_1/c", "property": "refractive index and optical absorption", "method": {"name": "r²SCAN+U by independent particles, moved to HSE06's gap, without excitons, local fields, phonons or spin–orbit coupling", "program": "dft", "known_error": "We have no test on magnets, and in our tests on 54 other crystals with direct gaps over 1.2 eV, it missed the refractive index measured below the gap by 3% on average."}, "notes": ["In a magnet one shift for all transitions is crude, and those within an ion's own shell, which colour many such crystals, are missing. Its magnetic order, with its orbitals, has less symmetry than the given structure, and so adds to any difference between polarisations. Domains, or warmth, would average that part out.", "HSE06 can hold up moments and open a false gap in a compound that is really a metal, as many with one d electron or a mixed valence are.", "The onsets share the error of HSE06's gap. In our tests on seven magnetic oxides of Ti or V, HSE06's gap was 0.9 to 2.2 eV wider than the measured one.", "The remaining notes are on the crystal's structure and ground state.", "In our tests on oxides, the gap in r²SCAN with a U missed measured ones by 0.5 eV on average, and was about as often too wide as too narrow.", "r²SCAN+U can choose the wrong magnetic order, or give one to a crystal that really has none."], "caution": "The crystal's structure or ground state is in some doubt; see the notes after the results.", "structure": {"cell": {"a": 5.702, "b": 5.652, "c": 9.817, "beta": 125.4}, "sites": [["Ac", "4e", 0.2472, 0.0123, 0.7502], ["Ti", "2a", 0, 0, 0], ["V", "2d", 0.5, 0, 0.5], ["O", "4e", 0.1954, 0.2402, 0.4692], ["O", "4e", 0.2273, 0.7278, 0.4696], ["O", "4e", 0.3003, 0.0051, 0.2424]], "relaxed_in": "r²SCAN+U (U = 1.4 eV on Ti and 1 eV on V)", "starting_structure": "a calculated one from the Alexandria database"}, "values": {"refractive_index_at_long_wavelengths": 2.56, "electronic_permittivity": 6.54, "refractive_index_at_589_nm": 3.94, "refractive_index_at_589_nm_by_polarisation": {"at 56° from a": 3.34, "at 25° from c": 3.47, "at 40° from b": 5.04}, "birefringence_at_long_wavelengths": 0.048, "birefringence_at_589_nm": 1.699, "abbe_number": null, "onset_of_direct_absorption_at_1_per_μm_eV": 1.88, "onset_above_band_gap_eV": 0.3, "onset_of_direct_absorption_at_10_per_μm_eV": 1.95, "direct_absorption_at_589_nm_per_μm": 56, "efficiency_of_an_ideal_solar_cell_0.5_μm_thick_by_direct_absorption_percent": 18.3}, "ground_state": {"method": "r²SCAN+U", "program": "dft", "energy_above_hull_meV_per_atom": 0, "magnetic_order": "antiferromagnetic"}, "notes_on_the_results": {"notes": ["Every transition is moved up by 0.62 eV, which makes the least direct gap 1.57 eV, as in HSE06. That is also its band gap.", "The transition across r²SCAN+U's least direct gap is forbidden or nearly so: its Kane energy 2|p|²/m is under 0.01 eV. No transition at that point up to 3.0 eV higher has a mean Kane energy of 1 eV.", "Direct absorption that is under 1 per μm, but can still matter in a thick piece, begins at the least direct gap of 1.57 eV.", "The polarisations' onsets lie close together: their spread, from where one reaches 1 per μm to where all do, is 0.03 eV.", "Up to 9 eV, the mean ε₂, smoothed by 0.1 eV, has peaks of 16 at 2.1 eV, 0.67 at 4.3 eV and 3.9 at 6.1 eV.", "Light of 589 nm lies above the direct gap, so the index there is the real part of a complex one, which we haven't tested and which can change fast with the wavelength. The mean index doesn't rise from 656 nm to 486, where it is 3.92 and 0.54, so it has no Abbe number.", "Sunlight (AM1.5G) offers 26.4 mA/cm² above the band gap of 1.57 eV, of which a film 500 nm thick on a mirror, with no reflection at its front, absorbs 15.7. With only the radiative loss of a perfect absorber with that gap, a film's efficiency would be 18.3%.", "The remaining notes are on the crystal's structure and ground state.", "The lowest calculated mixture of competing phases rests on the fitted energy of V, with which that metal's compounds are usually off by 0.1 eV for each of its atoms, and seldom by over 0.3. Alloys and other metal-rich compounds of V are left out in r²SCAN+U, and one of them might lower the mixture.", "In its magnetic order, a distortion shifts atoms by up to 0.02 Å, which is averaged out in the structure that is given."]}, "run_times": {"this_property": ["HSE06 single point with band energies (40 atoms, 8 k-points, bands at 2 k-points, spin-polarised): 96 s on 32 vCPUs (Intel Xeon).", "r²SCAN+U single point with independent-particle optics (40 atoms, 96 k-points, 250 empty bands, k·p interpolation between the k-points, spin-polarised): 2.8 h on 32 vCPUs (Intel Xeon).", "r²SCAN+U single point with independent-particle optics (40 atoms, 96 k-points, 1 k-point for the optics, 187 empty bands, spin-polarised): 4.0 min on 16 vCPUs (Intel Xeon).", "Together these used 91 vCPU-hours."]}}